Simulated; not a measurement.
{"formula": "Fe3CrSn2(PO4)6", "space_group": "R3", "property": "electric field gradients and quadrupole couplings", "method": {"name": "r²SCAN+U (U = 2.5 eV on Fe and 1 eV on Cr)", "program": "dft", "known_error": "In our tests on 74 crystals, none a known magnet or with a U, 83 quadrupole couplings lay typically 10% from the measured ones, but small ones can be far off, and in four salts with nearly degenerate d orbitals Fe's Mössbauer splittings were mostly 1.6 to 3 times too large."}, "notes": ["The gradients are for atoms at rest. Vzz is the tensor's principal value of largest size. A coupling is the size of eQVzz/h, for the isotope's tabulated quadrupole moment Q (Stone, IAEA, INDC(NDS)-0833, 2021). A site's number counts its element's sites in the structure's order.", "Spin–orbit coupling is left out, which can move the gradients at and beside Sn. In our tests it moved some heavy elements' by next to nothing, and Bi's in Bi₂Se₃ by over half.", "The gradients are those of the magnetic state, whose order, uneven filling of the orbitals or slight distortion can give a site a gradient or an asymmetry that the structure's symmetry forbids. Where it makes a site's atoms differ, the largest is given. An NQR line leaves out the hyperfine field of that order, which would split it.", "The remaining notes are on the crystal's structure and ground state.", "In our tests on oxides, the gap in r²SCAN with a U missed measured ones by 0.5 eV on average, and was about as often too wide as too narrow.", "r²SCAN+U can choose the wrong magnetic order, or give one to a crystal that really has none."], "caution": "Some of these results are doubtful; see the notes after them.", "values": {"sites": {"Fe1": {"Vzz_1e21_V_per_m2": 3.04, "asymmetry": 0.0}, "Fe2": {"Vzz_1e21_V_per_m2": 1.19, "asymmetry": 0.0}, "Fe3": {"Vzz_1e21_V_per_m2": 1.32, "asymmetry": 0.0}, "Cr": {"Vzz_1e21_V_per_m2": 1.28, "asymmetry": 0.0, "isotope": "53Cr", "quadrupole_coupling_size_MHz": 4.63, "highest_NQR_line_MHz": 2.32}, "Sn1": {"Vzz_1e21_V_per_m2": -9.44, "asymmetry": 0.0}, "Sn2": {"Vzz_1e21_V_per_m2": -6.24, "asymmetry": 0.0}, "P1": {"Vzz_1e21_V_per_m2": 2.64, "asymmetry": 0.55}, "P2": {"Vzz_1e21_V_per_m2": 2.82, "asymmetry": 0.63}, "O1": {"Vzz_1e21_V_per_m2": 10.6, "asymmetry": 0.11, "Vzz_axis": "towards a neighbouring P", "isotope": "17O", "quadrupole_coupling_size_MHz": 6.57, "highest_NQR_line_MHz": 1.97}, "O2": {"Vzz_1e21_V_per_m2": 9.56, "asymmetry": 0.21, "Vzz_axis": "towards a neighbouring P", "isotope": "17O", "quadrupole_coupling_size_MHz": 5.92, "highest_NQR_line_MHz": 1.76}, "O3": {"Vzz_1e21_V_per_m2": 9.95, "asymmetry": 0.47, "Vzz_axis": "at right angles to c (towards a neighbouring P)", "isotope": "17O", "quadrupole_coupling_size_MHz": 6.16, "highest_NQR_line_MHz": 1.78}, "O4": {"Vzz_1e21_V_per_m2": -11.0, "asymmetry": 0.93, "Vzz_axis": "at right angles to c", "isotope": "17O", "quadrupole_coupling_size_MHz": 6.83, "highest_NQR_line_MHz": 1.83}, "O5": {"Vzz_1e21_V_per_m2": 10.8, "asymmetry": 0.11, "Vzz_axis": "towards a neighbouring P", "isotope": "17O", "quadrupole_coupling_size_MHz": 6.66, "highest_NQR_line_MHz": 1.99}, "O6": {"Vzz_1e21_V_per_m2": 10.3, "asymmetry": 0.22, "Vzz_axis": "towards a neighbouring P", "isotope": "17O", "quadrupole_coupling_size_MHz": 6.37, "highest_NQR_line_MHz": 1.89}, "O7": {"Vzz_1e21_V_per_m2": 9.87, "asymmetry": 0.43, "Vzz_axis": "at right angles to c (towards a neighbouring P)", "isotope": "17O", "quadrupole_coupling_size_MHz": 6.11, "highest_NQR_line_MHz": 1.77}, "O8": {"Vzz_1e21_V_per_m2": -10.9, "asymmetry": 0.95, "Vzz_axis": "at right angles to c", "isotope": "17O", "quadrupole_coupling_size_MHz": 6.76, "highest_NQR_line_MHz": 1.8}}}, "structure": {"cell": {"a": 8.603, "c": 21.313}, "sites": [["Fe", "3a", 0, 0, 0], ["Fe", "3a", 0, 0, 0.2033], ["Fe", "3a", 0, 0, 0.5064], ["Cr", "3a", 0, 0, 0.712], ["Sn", "3a", 0, 0, 0.3549], ["Sn", "3a", 0, 0, 0.8558], ["P", "9b", 0.0382, 0.6613, 0.7669], ["P", "9b", 0.0469, 0.3737, 0.2761], ["O", "9b", -0.0103, 0.1922, 0.5482], ["O", "9b", 0.0025, 0.8067, 0.0422], ["O", "9b", 0.0002, 0.8166, 0.7699], ["O", "9b", 0.0382, 0.1847, 0.2819], ["O", "9b", 0.1325, 0.6615, 0.8278], ["O", "9b", 0.1422, 0.4742, 0.3341], ["O", "9b", 0.1485, 0.4799, 0.6056], ["O", "9b", 0.1857, 0.7025, 0.095]], "relaxed_in": "r²SCAN+U (U = 2.5 eV on Fe and 1 eV on Cr)", "starting_structure": "a calculated one from the Materials Project"}, "ground_state": {"method": "r²SCAN+U", "program": "dft", "energy_above_hull_meV_per_atom": 88, "magnetic_order": "ferrimagnetic"}, "notes_on_the_results": {"notes": ["By Löwdin's projections, O4's p orbital along the axis of Vzz holds 1.86 electrons, and the two across it 1.62 each on average; O5's p orbital along the axis of Vzz holds 1.57 electrons, and the two across it 1.80 each on average; O8's p orbital along the axis of Vzz holds 1.86 electrons, and the two across it 1.63 each on average. These counts move charge from anions to cations, so they compare only between sites with like neighbours, and to about 0.03 electron. In our tests such counts followed large changes of a gradient, but not always those of about 10%.", "Where the asymmetry is near 1, Vzz's sign and axis say little."]}, "run_times": {"this_property": ["r²SCAN+U single point with electric field gradients (36 atoms, 128 k-points, spin-polarised): 77 s on 16 vCPUs (AMD EPYC).", "r²SCAN+U single point (36 atoms, 128 k-points, spin-polarised): 1.7 min on 16 vCPUs (AMD EPYC).", "Together these used 47 vCPU-minutes."]}}